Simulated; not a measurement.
{"series": "Selective deposition: each inhibitor on bare amorphous HfO₂", "what_changes": "the inhibitor", "about": "These values are gathered from the members' own records, and the series may have further members that aren't given here. A pair of members is compared in the methods that have both. The methods disagree on it if two put it in opposite orders, each by more than any stated margin, and it's otherwise too close to tell if one is within that margin. Signs are counted likewise. A percentage is null where the mean size is within the margin. Agreement between methods doesn't show that they're right.", "quantities": [{"quantity": "the whole molecule's adsorption energy, in eV", "methods_and_checks": ["Plane-wave PAW DFT on slabs in the DFT code. Learned potentials proposed the structures, r²SCAN+rVV10 converged them, and any other method is a single point on those. Energies have no zero-point terms. The fastest of the searched reactions is taken for each member, by transition-state theory at 250 °C and 10 Pa, so its sort can change along the series. No rate can exceed the gas's collisions with a site. A star marks what is bound to the surface, and an amorphous face is one small patch, whose sites may not be typical. A product can fall back until its by-product leaves, or until a further step uses it up, which is assumed to take a second. An H atom that splits off an arriving molecule on a metal is assumed not to return. This method's transition states missed our check against measurements: r²SCAN+rVV10 put 18 of 19, mostly of small molecules on silicon and metals, lower against the gas than experiments do, and was off by 0.38 eV on average (76% of their mean size, or 3.7 decades in a rate at 250 °C), and rev-vdW-DF2 by 0.30 eV (59%). A second check judged r²SCAN+rVV10's mean errors by pass marks that we fixed beforehand. Its measurements are mostly of small molecules, and its desorptions mostly of weakly bound ones, near 200 K. The 55 free-energy barriers to desorption from metals were 22% off, mostly too high, which passes, but is no better than guessing one value for all (rev-vdW-DF2 was 30% off, mostly too low, and misses). Without Au and Ag r²SCAN+rVV10's error is 32%, which would miss. The 31 on bare oxides and graphite were 18% off, which passes (rev-vdW-DF2 was 29% off, and misses). The 20 prefactors of desorption were 1.5 decades off, mostly too high, which only just passes, but is no better than guessing one value for all. The 16 free-energy barriers to a first reaction on metals were 26% off, mostly too low, which misses (rev-vdW-DF2 was 26% off, mostly too low, and misses). The 14 free-energy barriers to a layer's decomposition on metals were 51% off, mostly too high, which misses, and is no better than guessing one value for all (rev-vdW-DF2 was 50% off, and misses). The worst was four times too high, in a perfect layer that left its fragments no free site, and 3 more layers gave no value. The 10 chances that a precursor reacts at a collision were 4.2 decades off, too high in 8, which misses, and is no better than guessing one value for all (rev-vdW-DF2 was 4.0 decades off, too high in 8, and misses). About half of those references are our estimates from the dose that saturates a face, whereas the calculation is for its best site. The 12 chances that H₂ or CH₄ reacts at a collision with a metal were 1.6 decades off, too high in 12, which passes (rev-vdW-DF2 was 1.0 decades off, too high in 10, and passes). The 43 full layers' densities were 27% off, which misses. On metals the outcome was right for 42 of 43 molecules that react on heating, and 18 of 27 that leave whole, which misses. Another 5 of its slowest cases hadn't ended. No rate was checked for a precursor of Mo, Ru or Hf, on a native oxide, or for any precursor on a layer. These are calculated steps on ideal slabs, and no forecast of whether or where a film grows, even where the methods agree. A rule that we built on such steps called 22 of 50 published cases of selective deposition rightly (44%), where always saying “no selectivity” gets 25."], "members": [{"member": "BuSH [butanethiol]", "r²SCAN+rVV10": -1.7, "rev-vdW-DF2": -1.48, "optB88-vdW": -1.66, "HSE06-D3(BJ)": -1.81, "ωB97M-V": -1.67}, {"member": "SiMe₃(NMe₂) [(dimethylamino)trimethylsilane]", "r²SCAN+rVV10": -1.8, "rev-vdW-DF2": -1.54, "optB88-vdW": -1.76, "HSE06-D3(BJ)": -1.94, "ωB97M-V": -1.91}, {"member": "aniline", "r²SCAN+rVV10": -2.13, "rev-vdW-DF2": -1.85, "optB88-vdW": -2.08, "HSE06-D3(BJ)": -2.3, "ωB97M-V": -2.27}], "agreement": {"margin": 0.03, "all methods": {"on_each_member's_sign": {"agree": 3, "disagree": 0}, "on_each_pair's_order": {"agree": 3, "disagree": 0}}, "rev-vdW-DF2 against r²SCAN+rVV10": {"on_each_member's_sign": {"agree": 3, "disagree": 0}, "on_each_pair's_order": {"agree": 3, "disagree": 0}, "mean_difference": 0.253, "mean_absolute_difference_as_percent_of_the_mean_size": 13.5, "mean_absolute_difference_in_changes_between_members_as_percent_of_their_mean_size": 14.0}, "optB88-vdW against r²SCAN+rVV10": {"on_each_member's_sign": {"agree": 3, "disagree": 0}, "on_each_pair's_order": {"agree": 3, "disagree": 0}, "mean_difference": 0.0433, "mean_absolute_difference_as_percent_of_the_mean_size": 2.3, "mean_absolute_difference_in_changes_between_members_as_percent_of_their_mean_size": 2.3}, "HSE06-D3(BJ) against r²SCAN+rVV10": {"on_each_member's_sign": {"agree": 3, "disagree": 0}, "on_each_pair's_order": {"agree": 3, "disagree": 0}, "mean_difference": -0.14, "mean_absolute_difference_as_percent_of_the_mean_size": 7.5, "mean_absolute_difference_in_changes_between_members_as_percent_of_their_mean_size": 14.0}, "ωB97M-V against r²SCAN+rVV10": {"on_each_member's_sign": {"agree": 3, "disagree": 0}, "on_each_pair's_order": {"agree": 3, "disagree": 0}, "mean_difference": -0.0733, "mean_absolute_difference_as_percent_of_the_mean_size": 5.0, "mean_absolute_difference_in_changes_between_members_as_percent_of_their_mean_size": 39.5}}}, {"quantity": "the energy of the fastest reaction's top, from the reactants, in eV", "methods_and_checks": ["Plane-wave PAW DFT on slabs in the DFT code. Learned potentials proposed the structures, r²SCAN+rVV10 converged them, and any other method is a single point on those. Energies have no zero-point terms. The fastest of the searched reactions is taken for each member, by transition-state theory at 250 °C and 10 Pa, so its sort can change along the series. No rate can exceed the gas's collisions with a site. A star marks what is bound to the surface, and an amorphous face is one small patch, whose sites may not be typical. A product can fall back until its by-product leaves, or until a further step uses it up, which is assumed to take a second. An H atom that splits off an arriving molecule on a metal is assumed not to return. This method's transition states missed our check against measurements: r²SCAN+rVV10 put 18 of 19, mostly of small molecules on silicon and metals, lower against the gas than experiments do, and was off by 0.38 eV on average (76% of their mean size, or 3.7 decades in a rate at 250 °C), and rev-vdW-DF2 by 0.30 eV (59%). A second check judged r²SCAN+rVV10's mean errors by pass marks that we fixed beforehand. Its measurements are mostly of small molecules, and its desorptions mostly of weakly bound ones, near 200 K. The 55 free-energy barriers to desorption from metals were 22% off, mostly too high, which passes, but is no better than guessing one value for all (rev-vdW-DF2 was 30% off, mostly too low, and misses). Without Au and Ag r²SCAN+rVV10's error is 32%, which would miss. The 31 on bare oxides and graphite were 18% off, which passes (rev-vdW-DF2 was 29% off, and misses). The 20 prefactors of desorption were 1.5 decades off, mostly too high, which only just passes, but is no better than guessing one value for all. The 16 free-energy barriers to a first reaction on metals were 26% off, mostly too low, which misses (rev-vdW-DF2 was 26% off, mostly too low, and misses). The 14 free-energy barriers to a layer's decomposition on metals were 51% off, mostly too high, which misses, and is no better than guessing one value for all (rev-vdW-DF2 was 50% off, and misses). The worst was four times too high, in a perfect layer that left its fragments no free site, and 3 more layers gave no value. The 10 chances that a precursor reacts at a collision were 4.2 decades off, too high in 8, which misses, and is no better than guessing one value for all (rev-vdW-DF2 was 4.0 decades off, too high in 8, and misses). About half of those references are our estimates from the dose that saturates a face, whereas the calculation is for its best site. The 12 chances that H₂ or CH₄ reacts at a collision with a metal were 1.6 decades off, too high in 12, which passes (rev-vdW-DF2 was 1.0 decades off, too high in 10, and passes). The 43 full layers' densities were 27% off, which misses. On metals the outcome was right for 42 of 43 molecules that react on heating, and 18 of 27 that leave whole, which misses. Another 5 of its slowest cases hadn't ended. No rate was checked for a precursor of Mo, Ru or Hf, on a native oxide, or for any precursor on a layer. These are calculated steps on ideal slabs, and no forecast of whether or where a film grows, even where the methods agree. A rule that we built on such steps called 22 of 50 published cases of selective deposition rightly (44%), where always saying “no selectivity” gets 25."], "members": [{"member": "BuSH [butanethiol]", "note": "BuSH → SBu* + H*, by S–H scission. A path with no barrier was found."}, {"member": "SiMe₃(NMe₂) [(dimethylamino)trimethylsilane]", "note": "SiMe₃(NMe₂) → SiMe₃* + NMe₂*. ", "r²SCAN+rVV10": -1.01, "rev-vdW-DF2": -0.65, "optB88-vdW": -0.89, "HSE06-D3(BJ)": -1.14, "ωB97M-V": -1.17}, {"member": "aniline", "note": "aniline → NHPh* + H*, by N–H scission.", "r²SCAN+rVV10": -1.57, "rev-vdW-DF2": -1.33, "optB88-vdW": -1.47, "HSE06-D3(BJ)": -1.64, "ωB97M-V": -1.56}], "agreement": {"margin": 0.03, "all methods": {"on_each_member's_sign": {"agree": 2, "disagree": 0}, "on_each_pair's_order": {"agree": 1, "disagree": 0}}, "rev-vdW-DF2 against r²SCAN+rVV10": {"on_each_member's_sign": {"agree": 2, "disagree": 0}, "on_each_pair's_order": {"agree": 1, "disagree": 0}, "mean_difference": 0.3, "mean_absolute_difference_as_percent_of_the_mean_size": 23.3, "mean_absolute_difference_in_changes_between_members_as_percent_of_their_mean_size": 21.4}, "optB88-vdW against r²SCAN+rVV10": {"on_each_member's_sign": {"agree": 2, "disagree": 0}, "on_each_pair's_order": {"agree": 1, "disagree": 0}, "mean_difference": 0.11, "mean_absolute_difference_as_percent_of_the_mean_size": 8.5, "mean_absolute_difference_in_changes_between_members_as_percent_of_their_mean_size": 3.6}, "HSE06-D3(BJ) against r²SCAN+rVV10": {"on_each_member's_sign": {"agree": 2, "disagree": 0}, "on_each_pair's_order": {"agree": 1, "disagree": 0}, "mean_difference": -0.1, "mean_absolute_difference_as_percent_of_the_mean_size": 7.8, "mean_absolute_difference_in_changes_between_members_as_percent_of_their_mean_size": 10.7}, "ωB97M-V against r²SCAN+rVV10": {"on_each_member's_sign": {"agree": 2, "disagree": 0}, "on_each_pair's_order": {"agree": 1, "disagree": 0}, "mean_difference": -0.075, "mean_absolute_difference_as_percent_of_the_mean_size": 6.6, "mean_absolute_difference_in_changes_between_members_as_percent_of_their_mean_size": 30.4}}}, {"quantity": "the fastest reaction's effective free-energy barrier G at 250 °C and 10 Pa, in eV, such that its rate for a site is (kT/h) exp(−G/kT)", "methods_and_checks": ["Plane-wave PAW DFT on slabs in the DFT code. Learned potentials proposed the structures, r²SCAN+rVV10 converged them, and any other method is a single point on those. Energies have no zero-point terms. The fastest of the searched reactions is taken for each member, by transition-state theory at 250 °C and 10 Pa, so its sort can change along the series. No rate can exceed the gas's collisions with a site. A star marks what is bound to the surface, and an amorphous face is one small patch, whose sites may not be typical. A product can fall back until its by-product leaves, or until a further step uses it up, which is assumed to take a second. An H atom that splits off an arriving molecule on a metal is assumed not to return. This method's transition states missed our check against measurements: r²SCAN+rVV10 put 18 of 19, mostly of small molecules on silicon and metals, lower against the gas than experiments do, and was off by 0.38 eV on average (76% of their mean size, or 3.7 decades in a rate at 250 °C), and rev-vdW-DF2 by 0.30 eV (59%). A second check judged r²SCAN+rVV10's mean errors by pass marks that we fixed beforehand. Its measurements are mostly of small molecules, and its desorptions mostly of weakly bound ones, near 200 K. The 55 free-energy barriers to desorption from metals were 22% off, mostly too high, which passes, but is no better than guessing one value for all (rev-vdW-DF2 was 30% off, mostly too low, and misses). Without Au and Ag r²SCAN+rVV10's error is 32%, which would miss. The 31 on bare oxides and graphite were 18% off, which passes (rev-vdW-DF2 was 29% off, and misses). The 20 prefactors of desorption were 1.5 decades off, mostly too high, which only just passes, but is no better than guessing one value for all. The 16 free-energy barriers to a first reaction on metals were 26% off, mostly too low, which misses (rev-vdW-DF2 was 26% off, mostly too low, and misses). The 14 free-energy barriers to a layer's decomposition on metals were 51% off, mostly too high, which misses, and is no better than guessing one value for all (rev-vdW-DF2 was 50% off, and misses). The worst was four times too high, in a perfect layer that left its fragments no free site, and 3 more layers gave no value. The 10 chances that a precursor reacts at a collision were 4.2 decades off, too high in 8, which misses, and is no better than guessing one value for all (rev-vdW-DF2 was 4.0 decades off, too high in 8, and misses). About half of those references are our estimates from the dose that saturates a face, whereas the calculation is for its best site. The 12 chances that H₂ or CH₄ reacts at a collision with a metal were 1.6 decades off, too high in 12, which passes (rev-vdW-DF2 was 1.0 decades off, too high in 10, and passes). The 43 full layers' densities were 27% off, which misses. On metals the outcome was right for 42 of 43 molecules that react on heating, and 18 of 27 that leave whole, which misses. Another 5 of its slowest cases hadn't ended. No rate was checked for a precursor of Mo, Ru or Hf, on a native oxide, or for any precursor on a layer. These are calculated steps on ideal slabs, and no forecast of whether or where a film grows, even where the methods agree. A rule that we built on such steps called 22 of 50 published cases of selective deposition rightly (44%), where always saying “no selectivity” gets 25."], "members": [{"member": "BuSH [butanethiol]", "note": "BuSH → SBu* + H*, by S–H scission. A path with no barrier was found. In r²SCAN+rVV10 that rate is 10^4.4 s⁻¹.", "r²SCAN+rVV10": 0.9, "rev-vdW-DF2": 0.98, "optB88-vdW": 0.9, "HSE06-D3(BJ)": 0.9, "ωB97M-V": 0.9}, {"member": "SiMe₃(NMe₂) [(dimethylamino)trimethylsilane]", "note": "SiMe₃(NMe₂) → SiMe₃* + NMe₂*. In r²SCAN+rVV10 that rate is 10^3.6 s⁻¹.", "r²SCAN+rVV10": 0.98, "rev-vdW-DF2": 1.19, "optB88-vdW": 1.06, "HSE06-D3(BJ)": 0.99, "ωB97M-V": 0.94}, {"member": "aniline", "note": "aniline → NHPh* + H*, by N–H scission. No value is given, since a reaction is crossed far faster than any lasts, so that the rate would rest on what happens next. Even unreacted, the molecule stays bound for over a second."}], "agreement": {"margin": 0.05, "all methods": {"on_each_member's_sign": {"agree": 2, "disagree": 0}, "on_each_pair's_order": {"agree": 0, "disagree": 0, "too_close_to_tell": 1}}, "rev-vdW-DF2 against r²SCAN+rVV10": {"on_each_member's_sign": {"agree": 2, "disagree": 0}, "on_each_pair's_order": {"agree": 1, "disagree": 0}, "mean_difference": 0.145, "mean_absolute_difference_as_percent_of_the_mean_size": 15.4, "mean_absolute_difference_in_changes_between_members_as_percent_of_their_mean_size": 162.5}, "optB88-vdW against r²SCAN+rVV10": {"on_each_member's_sign": {"agree": 2, "disagree": 0}, "on_each_pair's_order": {"agree": 1, "disagree": 0}, "mean_difference": 0.04, "mean_absolute_difference_as_percent_of_the_mean_size": 4.3, "mean_absolute_difference_in_changes_between_members_as_percent_of_their_mean_size": 100.0}, "HSE06-D3(BJ) against r²SCAN+rVV10": {"on_each_member's_sign": {"agree": 2, "disagree": 0}, "on_each_pair's_order": {"agree": 1, "disagree": 0}, "mean_difference": 0.005, "mean_absolute_difference_as_percent_of_the_mean_size": 0.5, "mean_absolute_difference_in_changes_between_members_as_percent_of_their_mean_size": 12.5}, "ωB97M-V against r²SCAN+rVV10": {"on_each_member's_sign": {"agree": 2, "disagree": 0}, "on_each_pair's_order": {"agree": 0, "disagree": 0, "too_close_to_tell": 1}, "mean_difference": -0.02, "mean_absolute_difference_as_percent_of_the_mean_size": 2.1, "mean_absolute_difference_in_changes_between_members_as_percent_of_their_mean_size": 50.0}}}, {"quantity": "the fastest reaction's barrier from the bound molecule, in eV", "methods_and_checks": ["Plane-wave PAW DFT on slabs in the DFT code. Learned potentials proposed the structures, r²SCAN+rVV10 converged them, and any other method is a single point on those. Energies have no zero-point terms. The fastest of the searched reactions is taken for each member, by transition-state theory at 250 °C and 10 Pa, so its sort can change along the series. No rate can exceed the gas's collisions with a site. A star marks what is bound to the surface, and an amorphous face is one small patch, whose sites may not be typical. A product can fall back until its by-product leaves, or until a further step uses it up, which is assumed to take a second. An H atom that splits off an arriving molecule on a metal is assumed not to return. This method's transition states missed our check against measurements: r²SCAN+rVV10 put 18 of 19, mostly of small molecules on silicon and metals, lower against the gas than experiments do, and was off by 0.38 eV on average (76% of their mean size, or 3.7 decades in a rate at 250 °C), and rev-vdW-DF2 by 0.30 eV (59%). A second check judged r²SCAN+rVV10's mean errors by pass marks that we fixed beforehand. Its measurements are mostly of small molecules, and its desorptions mostly of weakly bound ones, near 200 K. The 55 free-energy barriers to desorption from metals were 22% off, mostly too high, which passes, but is no better than guessing one value for all (rev-vdW-DF2 was 30% off, mostly too low, and misses). Without Au and Ag r²SCAN+rVV10's error is 32%, which would miss. The 31 on bare oxides and graphite were 18% off, which passes (rev-vdW-DF2 was 29% off, and misses). The 20 prefactors of desorption were 1.5 decades off, mostly too high, which only just passes, but is no better than guessing one value for all. The 16 free-energy barriers to a first reaction on metals were 26% off, mostly too low, which misses (rev-vdW-DF2 was 26% off, mostly too low, and misses). The 14 free-energy barriers to a layer's decomposition on metals were 51% off, mostly too high, which misses, and is no better than guessing one value for all (rev-vdW-DF2 was 50% off, and misses). The worst was four times too high, in a perfect layer that left its fragments no free site, and 3 more layers gave no value. The 10 chances that a precursor reacts at a collision were 4.2 decades off, too high in 8, which misses, and is no better than guessing one value for all (rev-vdW-DF2 was 4.0 decades off, too high in 8, and misses). About half of those references are our estimates from the dose that saturates a face, whereas the calculation is for its best site. The 12 chances that H₂ or CH₄ reacts at a collision with a metal were 1.6 decades off, too high in 12, which passes (rev-vdW-DF2 was 1.0 decades off, too high in 10, and passes). The 43 full layers' densities were 27% off, which misses. On metals the outcome was right for 42 of 43 molecules that react on heating, and 18 of 27 that leave whole, which misses. Another 5 of its slowest cases hadn't ended. No rate was checked for a precursor of Mo, Ru or Hf, on a native oxide, or for any precursor on a layer. These are calculated steps on ideal slabs, and no forecast of whether or where a film grows, even where the methods agree. A rule that we built on such steps called 22 of 50 published cases of selective deposition rightly (44%), where always saying “no selectivity” gets 25."], "members": [{"member": "SiMe₃(NMe₂) [(dimethylamino)trimethylsilane]", "note": "SiMe₃(NMe₂) → SiMe₃* + NMe₂*. ", "r²SCAN+rVV10": 0.79, "rev-vdW-DF2": 0.89, "optB88-vdW": 0.88, "HSE06-D3(BJ)": 0.8, "ωB97M-V": 0.74}, {"member": "aniline", "note": "aniline → NHPh* + H*, by N–H scission.", "r²SCAN+rVV10": 0.57, "rev-vdW-DF2": 0.52, "optB88-vdW": 0.61, "HSE06-D3(BJ)": 0.66, "ωB97M-V": 0.71}], "agreement": {"margin": 0.03, "all methods": {"on_each_member's_sign": {"agree": 2, "disagree": 0}, "on_each_pair's_order": {"agree": 0, "disagree": 0, "too_close_to_tell": 1}}, "rev-vdW-DF2 against r²SCAN+rVV10": {"on_each_member's_sign": {"agree": 2, "disagree": 0}, "on_each_pair's_order": {"agree": 1, "disagree": 0}, "mean_difference": 0.025, "mean_absolute_difference_as_percent_of_the_mean_size": 11.0, "mean_absolute_difference_in_changes_between_members_as_percent_of_their_mean_size": 68.2}, "optB88-vdW against r²SCAN+rVV10": {"on_each_member's_sign": {"agree": 2, "disagree": 0}, "on_each_pair's_order": {"agree": 1, "disagree": 0}, "mean_difference": 0.065, "mean_absolute_difference_as_percent_of_the_mean_size": 9.6, "mean_absolute_difference_in_changes_between_members_as_percent_of_their_mean_size": 22.7}, "HSE06-D3(BJ) against r²SCAN+rVV10": {"on_each_member's_sign": {"agree": 2, "disagree": 0}, "on_each_pair's_order": {"agree": 1, "disagree": 0}, "mean_difference": 0.05, "mean_absolute_difference_as_percent_of_the_mean_size": 7.4, "mean_absolute_difference_in_changes_between_members_as_percent_of_their_mean_size": 36.4}, "ωB97M-V against r²SCAN+rVV10": {"on_each_member's_sign": {"agree": 2, "disagree": 0}, "on_each_pair's_order": {"agree": 0, "disagree": 0, "too_close_to_tell": 1}, "mean_difference": 0.045, "mean_absolute_difference_as_percent_of_the_mean_size": 14.0, "mean_absolute_difference_in_changes_between_members_as_percent_of_their_mean_size": 86.4}}}]}